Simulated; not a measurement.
{"film": "Ru", "face": "Ru(10-11)", "precursor": "Ru(acac)3", "co_reactants": ["O2", "H2"], "abbreviations": {"Hacac": "acetylacetone (enol), C5H8O2", "acac": "acetylacetonate, C5H7O2"}, "about": "A calculated cycle of thermal atomic layer deposition (ALD), in growth on one face of the film itself, so it says nothing of nucleation on another material. Its values are calculated, and use a measurement only where they say so. The precursor and the process may never have been tried, and volatility wasn't calculated. * marks an adsorbed species, (g) a gas and (s) a solid. Formulas show which atoms are joined, and no multiple bonds.", "caveat": "In rev-vdW-DF2's tests of this slab with Cl, CO and an adatom, a finer k-mesh than the energies' moved an energy of adsorption by up to 0.02 eV (1.0%), a wider cell (where the site was the same) by 0.008 eV (0.4%), and more held layers by 0.09 eV (4.8%), where the percentages are of those energies' mean size.", "series": ["Thermal ALD on Ru(10-11) with O2 and then H2, in which the metal's precursor changes", "Thermal ALD on Ru(10-11) from Ru(acac)3, in which the co-reactant changes", "Thermal ALD from Ru(acac)3 and O2 and then H2, in which the film or its face changes"], "conditions": "Ru(acac)3 at 10 Pa for 2 s, then O2 at 100 Pa for 10 s, then H2 at 100 Pa for 10 s, each followed by 5 s in vacuum.", "method": {"slab": "The slab was cut from the crystal at rev-vdW-DF2's lattice (a = 2.711, c = 4.276 Å), and is 6.5 Å thick, with its lowest 50% of atoms held. In rev-vdW-DF2 its surface energy is 10% above that of the lowest face that was tried, (0001).", "dft": "Plane-wave PAW DFT in our DFT code. Each adsorbed fragment and each step was calculated alone on a slab about 11 to 14 Å wide. Learned potentials proposed poses and paths, and rev-vdW-DF2 gave the structures and the adsorbates' harmonic vibrations. r²SCAN+rVV10, optB88-vdW and RPBE are single points on those. optB88-vdW is close kin to rev-vdW-DF2, so their agreement shows little. RPBE has no dispersion, and can leave a molecule unbound on those structures, which acts as a false barrier to its landing, so its kinetics means little for bulky precursors.", "network": "The steps were listed by rule: the loss of each ligand, the scissions of small fragments, chosen transfers of H and of ligands, and the ways to volatile products. A step outside that list may be faster. A metal complex or silane that any of our cycles doses is taken only in the pose in which it lands, even where a step makes it on the face. Some have a form that is lower by 0.2 to about 2 eV, so such a step can be far too slow. A larger ligand breaks down only by the one or two routes that a rough search with the learned potential PET-MAD found easiest, and takes H in one order. That choice matters: for one Ru precursor, adding other cycles' carbon fragments cut the growth 7 to 600 times, and the precursor's own deposition thousands of times.", "rates": "Harmonic transition-state theory, on the adsorbates' own modes less a saddle's lowest, with those under 50 cm⁻¹ raised to that, and ideal gases with their full entropy. There's no tunnelling, and equivalent paths count once. Diffusion and a molecule's landing in its adsorbed state are assumed to have no barrier. An atom joins or leaves a solid, with no barrier, as a bare adatom. On a flat face a lone one usually lies well above the solid, so the last ligand may leave more easily at a real step or island. A metal atom can also do so with one of the face's O, as at a kink, and in a further run with one halogen. Either can give etching, which may or may not be real. Where DFT's layers of a compound film's own elements, or of Al or Zn, gather into islands, atoms also pass straight between those and the solids, which can speed etching as well as growth, though a step's values are a lone adatom's. Other atoms first have to leave theirs.", "simulation": "Our own mean-field rate equations, with 15 sites a nm² and nothing fitted to measurements, ran from the clean face for up to 100 cycles. Residues can go on building up for thousands, so even a growth that isn't marked as still changing may later fall, or stop. By-products never return, one with a metal, Si or B but no C or H leaves no faster than its vapour pressure in that functional allows (where it isn't also a reactant, and the calculated solids and 100 Pa of O2 can make it up; RPBE's is often many powers of ten above the others', and can give false etching), and the face keeps its structure. In a cycle, residues stay on top and block the face, and a solid that their chemical potentials favour is only noted. The precursor was also run by itself, on the steps that all its cycles on this face share, and once more with its metal's carbides, nitrides, oxides and phosphides free to grow and one atomic layer of the film within reach. Any carbon of its own can also become graphite, with no barrier, in a third such run, and in no other. In those three its own O, and its N except on a nitride, are crowded as its other fragments are. No other solid has a surface of its own, so the model can miss the growth of an oxide that ends a real window. The cycles ended sooner only where they repeated exactly, or were very slow to integrate. Any others are marked as still changing if their deposit varied by over 5% plus 0.005 atoms a nm² in the last 30, unless they swing. A swing's mean can depend on the time steps. Bare foreign adatoms that are under 1e-20 a site name no solid, unless the face also holds islands of them, or bare carbon chains.", "crowding": "A fragment's binding weakens as in DFT's layers of it, or of one with the same two or more atoms other than H, and steeply beyond the densest, which a small cell can make too sharp for a large ligand. Any other, and NH3, is raised by the layer's spreading pressure times its van der Waals footprint, and if it's volatile by at most its binding. Any attraction in DFT's layers is left out, unless single atoms gather into islands. A gas with a calculated vapour pressure counts as volatile above 1e-4 Pa, a sharp switch that can itself start or stop the growth. Only this cycle's own layers lend their curves, so another cycle on this face may crowd the same fragment differently. A molecule that may lie on top of the layer takes almost no room, so one that evaporates slowly can pile up past a layer. A metal complex's saddle is raised as its reactants are, and any other by the mean of its two sides. There are no hydrogen bonds between unlike species, so NH3 and H2O are hindered too much. In 5678 of our rev-vdW-DF2 calculations of a fragment or a saddle in a layer of another, made after this rule was chosen, the mean rise was 0.52 eV, and 0.80 eV by this rule, whose mean error was 0.50 eV (77% of the rises' mean size). 40% of those layers were of O, CO, Cl or F, and 75% on pure metals. A full layer can jam, since a step's products need their whole size in it, which can give a false lack of growth. Growth can be very sensitive to those sizes: making one residue 7% smaller cut one cycle's a hundredfold, and giving fragments that differ only in H their own sizes, in place of one, moved some onsets by over 200 K, in several functionals alike. The model also assumes that H crowds only H, that bare metal atoms crowd only each other, that a co-reactant's own O, N, halogen, Si, B, Al or Zn species crowd only each other (but for O beside a halide or oxide precursor), and that all the rest crowd each other. In DFT's layers those groups do crowd each other. The assumption stands in for a real layer's defects and for reactions on top of it, so the groups' amounts can add up to more than a real face holds. One further run has a single group. Where a layer was calculated in two cells, and its lone fragment binds more strongly in the wider one than in the narrower, that gain is left out, as is any smaller repulsion. Here an adsorbed metal atom with two or more O and nothing else is crowded as those O are, since by its footprint it would take the place of a layer of O. DFT's few cells of such oxides among O crowd them less than that, so their escape may be underestimated."}, "checks_against_measurements": ["This model missed our pass mark against published processes (70% of each outcome right, and temperatures within 50 K, better than guessing their median and 75% in order). So did an earlier version, whose cases guided its changes. It ran at its own doses, on flat faces, and is fitted to no case, but wasn't built blind to any. Growth counted, self-limited or not, at any temperature that the paper tried, unless one foreign solid stayed favoured. The figures are rev-vdW-DF2's. Its new cases are too few for a pass. Of 6 processes that grew the metal, it grew it in 3, but all of those are just old cases with one more dose. In 6 that grew an oxide or a nitride, it grew no metal, but nothing else either. For 7 precursors, its temperatures of decomposition were a mean 219 K from the published ones (42% of the absolute temperature; +162 K with its sign), or 120 K (23%; +40 K) if their carbon can become graphite, against 85 K for guessing their median. Many of the published ones are only upper bounds, and one is disputed. On the old cases, which are no test of the changes, it grew the metal in 19 of the 24 that did (RPBE in 4, and rev-vdW-DF2 in 2 if every adsorbate crowds every other), and wrongly in 3 of the 11 that didn't. It was off by 78 K (16%; +58 K) in 18 lowest reported temperatures of growth, against 47 K for guessing, and by 267 K (50%; +255 K) in 8 of decomposition, or 126 K (24%; +37 K) with graphite, against 86 K. Temperatures outside 50 to 650 °C count as those ends, and without graphite 9 of the 15 precursors didn't decompose below 650 °C. Most of the processes that grew the metal burn the ligands of Ru, Rh or Ir, and none confirms the model's growth from a chloride, or of a silicide or an aluminide.", "The model also missed our pass mark on published processes for Co, Cu, Ni, Pt, W and four nitrides, with no silicide or aluminide among them. They were listed beforehand, but the model was then changed after runs on closely related cycles, and a few weren't calculated. In rev-vdW-DF2 it grew the metal in 13 of 15 that did (7 if every adsorbate crowds every other, and 4 in RPBE), though two of those were only a Cu precursor's own decomposition. The count stayed at 13 until more of nitrogen's steps were added, which made it 14, but that came after these results had been seen, so the gain is no test. It grew the metal in just 2 of 12 more that had been set aside as poorer tests. It grew a conducting nitride in 2 of 10 that did, and only from 450 °C. Of 28 that gave an oxide, another nitride or nothing, it wrongly grew the conductor in 11 (4 with that crowding), and nothing in 14. With O₂ or O₃ as the only co-reactant, all 12 processes of Co, Cu, Ni and W really gave oxides, but it gave the metal in 7. It was off by a mean 122 K (23% of the absolute temperature; +89 K with its sign) in 11 lowest reported temperatures of growth, most of all on the nitrides, against 79 K for guessing their median. In 11 temperatures of decomposition, many only bounds and none on Cu or Ni, it was off by 264 K (51%; +264 K), or 135 K (26%; +84 K) with graphite, against 66 K. Those figures count as 650 °C the 2 that didn't grow below that, and the 7 that didn't decompose (1 with graphite).", "Against the tabulated enthalpies of 26 whole reactions of 12 precursors (halides, carbonyls and RuO₄), for each molecule of precursor, the mean absolute error was 1.57 eV (47% of the mean size) in rev-vdW-DF2, 1.59 (47%) in r²SCAN+rVV10, 1.94 (57%) in optB88-vdW and 1.76 (52%) in RPBE. Every one was too far uphill in every method, so the methods' spread doesn't show this error. VASP repeated three of them in all but RPBE, and was a further 0.05 to 0.36 eV uphill (2% to 13% of the error). In rev-vdW-DF2, 93 differences between them of over 0.3 eV (5.1 on average) were 15% off, and 95% had the right sign. So rev-vdW-DF2 missed our pass mark (0.5 eV and 15%). For 3 that burn two precursors' ligands, the mean absolute error was 5.53 eV (8.9% of the mean size) in rev-vdW-DF2, 4.46 (7.1%) in r²SCAN+rVV10, 5.67 (9.1%) in optB88-vdW and 4.88 (7.8%) in RPBE. So rev-vdW-DF2 missed our pass mark (the same).", "Against 15 barriers of small molecules on Ru, Rh, Ir and NiAl, derived from measurements (three are those of functionals that match molecular beams, one of them RPBE), the mean absolute error was 0.41 eV (46% of the mean size) in rev-vdW-DF2, 0.50 (55%) in r²SCAN+rVV10, 0.35 (39%) in optB88-vdW and 0.16 (18%) in RPBE. On average rev-vdW-DF2 put the 7 from the gas 0.56 eV (77%) too low, the 5 splittings on the surface 0.29 eV (31%) too low and the 3 recombinations 0.28 eV (22%) too high. In rev-vdW-DF2, 29 differences between them of over 0.2 eV (0.87 on average) were 58% off, and 86% had the right sign. So rev-vdW-DF2 missed our pass mark (0.2 eV and 25%, with differences under 50% off and 85% right in sign). RPBE met it. Trends between faces are barely tested. No measured case had a halogen, a precursor or a large ligand, or was on Mo or a silicide.", "Against 9 binding energies of H, O and small molecules on Ru, Rh and Ir, derived from measurements, the mean absolute error was 0.33 eV (29% of the mean size) in rev-vdW-DF2, 0.49 (43%) in r²SCAN+rVV10, 0.33 (29%) in optB88-vdW and 0.29 (25%) in RPBE. In rev-vdW-DF2, all of them were too strong. RPBE's error is mostly that of NH₃ and two alkanes, which it binds too weakly or not at all. In rev-vdW-DF2, 7 differences between them of over 0.2 eV (0.61 on average) were 25% off, and 100% had the right sign. So rev-vdW-DF2 missed our pass mark (0.2 eV and 25%, with differences under 50% off and 85% right in sign). Trends between faces are barely tested. No measured case had a halogen, a precursor or a large ligand, or was on Mo or a compound."], "this_network": {"fragments": 84, "steps": {"with a saddle": 146, "with no saddle on their lowest proposed path": 2, "with an estimated top": 3}, "layers": 11}, "how_steps_are_given": "Each functional's list is the reaction energy and the barrier (electronic, in eV), and log10 of the rate constant per second at 200, 300 and 400 °C. All are for the bare face, and count from reactants that lie apart, so crowding changes them. A rate is the constant times each reactant's coverage, and a landing's is for one site at its dose's pressure. The bonds and the prefactor are rev-vdW-DF2's, and the prefactor goes with the electronic barrier at 300 °C. The lists of fastest steps rank only scissions, chosen transfers and desorption, and not additions or most other reverse steps, which may be faster.", "cycle": {"simulation": "rev-vdW-DF2's at 275 °C", "outcome": "self-limited growth", "its last cycle's balance for each Ru atom, to two figures, without traces but with side reactions, which an endless supply of gas can make huge": "Ru(acac)3(g) + 14 O2(g) → Ru(s) + 9.8 CO2(g) + 5.2 CO(g) + 2.1 H2(g) + 8.4 H2O(g)", "route": "One closed route along that cycle's net flows, for one unit of Ru. Others run beside it, so its net reaction needn't be the balance. On balance this route takes up no H2.", "net": {"reaction": "Ru(acac)3(g) + 69/4 O2(g) → Ru(s) + 15 CO2(g) + 21/2 H2O(g)", "electronic energy, and free energy at 200, 300 and 400 °C with each gas at 1 bar, in eV": {"rev-vdW-DF2": [-70.99, -75.33, -76.28, -77.23], "r²SCAN+rVV10": [-69.75, -74.09, -75.04, -75.99], "optB88-vdW": [-70.62, -74.96, -75.91, -76.86], "RPBE": [-71.13, -75.47, -76.42, -77.37]}, "agreement": "The functionals agree on the sign at 300 °C, where they differ by up to 1.38 eV, or 2% of its mean size.", "by_other_methods": {"about": "Enthalpy at 298 K, partly from measurement. The gases and the solid's free atoms are in each method, in Gaussians, with rev-vdW-DF2's vibrations. The atoms condense by their elements' measured enthalpies of sublimation (CRC Handbook, 2000), and a compound forms from its elements in rev-vdW-DF2. It has no spin–orbit coupling, whose lowering of a heavy atom would put deposition further downhill. No rate or simulation uses it. Against the tabulated enthalpies of 12 reductions of gaseous halides and oxides by H₂, the mean absolute error was 0.46 eV (20% of the mean size) in ωB97M-V, 0.55 (23%) in ωB97M(2) and 0.35 (15%) in CCSD(T). So ωB97M-V missed our pass mark (0.5 eV and 15%). On the 26 reactions by which the slabs' methods were checked, the mean absolute error was 0.72 eV (21% of the mean size) in ωB97M-V, 0.85 (25%) in ωB97M(2) and 0.32 (9.4%) in CCSD(T). On the 3 that burn ligands, the mean absolute error was 1.68 eV (2.7% of the mean size) in ωB97M-V, 1.68 (2.7%) in ωB97M(2) and 0.32 (2.1%) in CCSD(T) (on the 1 that gave a value). No scored case had Rh or Ir.", "enthalpy_at_25_°C_eV": {"ωB97M-V": -74.67, "ωB97M(2)": -74.88}}}, "doses": [{"dose": "Ru(acac)3", "sum": "Ru(acac)3(g) → Ru(s) + CHCC* + 6 CCO* + 10 H2(g)", "steps": [{"step": "Ru(acac)3(g) → Ru(acac)3*", "rev-vdW-DF2": [-5.55, 0.0, 3.6, 3.6, 3.5], "r²SCAN+rVV10": [-6.45, 0.0, 3.6, 3.6, 3.5], "optB88-vdW": [-5.32, 0.0, 3.6, 3.6, 3.5], "RPBE": [-0.76, 0.0, 1.8, 0.2, -0.9]}, {"step": "Ru(acac)3* → Ru(CH3C(O)CHC(CH2)O)(acac)2* + H*", "rev-vdW-DF2": [-0.68, 0.08, 12.5, 12.6, 12.6], "r²SCAN+rVV10": [-0.75, 0.09, 12.4, 12.5, 12.5], "optB88-vdW": [-0.67, 0.11, 12.2, 12.3, 12.4], "RPBE": [-0.65, 0.13, 12.0, 12.1, 12.2], "bonds_at_the_saddle": "C–H 1.44 Å", "log10_prefactor": 13.3}, {"step": "Ru(CH3C(O)CHC(CH2)O)(acac)2* → Ru(acac)2* + CH3C(O)CHC(CH2)O*", "rev-vdW-DF2": [-0.72, 1.1, 2.3, 4.3, 5.7], "r²SCAN+rVV10": [-0.7, 1.15, 1.7, 3.9, 5.4], "optB88-vdW": [-0.5, 1.1, 2.3, 4.3, 5.7], "RPBE": [-0.28, 0.94, 4.0, 5.7, 7.0], "bonds_at_the_saddle": "Ru–O 2.45 Å", "log10_prefactor": 14.0}, {"step": "Ru(acac)2* → Ru(CH3C(O)CHC(CH2)O)(acac)* + H*", "rev-vdW-DF2": [-0.72, 0.08, 12.0, 12.0, 12.0], "r²SCAN+rVV10": [-0.94, 0.0, 13.0, 13.1, 13.1], "optB88-vdW": [-0.67, 0.16, 11.2, 11.3, 11.4], "RPBE": [-0.39, 0.41, 8.5, 9.1, 9.5], "bonds_at_the_saddle": "C–H 1.41 Å", "log10_prefactor": 12.7}, {"step": "Ru(CH3C(O)CHC(CH2)O)(acac)* → Ru(acac)* + CH3C(O)CHC(CH2)O*", "rev-vdW-DF2": [-0.5, 1.49, 0.1, 2.8, 4.7], "r²SCAN+rVV10": [-0.37, 1.6, -1.1, 1.8, 3.8], "optB88-vdW": [-0.53, 1.46, 0.3, 3.0, 4.9], "RPBE": [-0.89, 1.07, 4.5, 6.4, 7.8], "bonds_at_the_saddle": "Ru–O 2.93 Å", "log10_prefactor": 15.8}, {"step": "Ru(acac)* → Ru(CH3C(O)CHC(CH2)O)* + H*", "rev-vdW-DF2": [-0.56, 0.2, 11.9, 12.1, 12.2], "r²SCAN+rVV10": [-0.67, 0.14, 12.6, 12.7, 12.7], "optB88-vdW": [-0.4, 0.34, 10.5, 10.9, 11.2], "RPBE": [-0.41, 0.31, 10.8, 11.1, 11.4], "bonds_at_the_saddle": "C–H 1.49 Å", "log10_prefactor": 13.9}, {"step": "Ru(CH3C(O)CHC(CH2)O)* → Ru* + CH3C(O)CHC(CH2)O*", "rev-vdW-DF2": [-0.29, 0.74, 5.7, 7.0, 7.9], "r²SCAN+rVV10": [-0.27, 0.74, 5.7, 7.0, 7.9], "optB88-vdW": [-0.32, 0.74, 5.8, 7.1, 8.0], "RPBE": [-0.18, 0.8, 5.1, 6.5, 7.5], "bonds_at_the_saddle": "Ru–O 2.81 Å", "log10_prefactor": 13.5}, {"step": "CH3C(O)CHC(CH2)O* → CH2C(O)CHC(CH2)O* + H*", "times": "3", "rev-vdW-DF2": [-0.51, 0.26, 11.1, 11.4, 11.6], "r²SCAN+rVV10": [-0.65, 0.2, 11.8, 12.0, 12.1], "optB88-vdW": [-0.42, 0.36, 10.1, 10.6, 10.9], "RPBE": [-0.29, 0.44, 9.2, 9.8, 10.3], "bonds_at_the_saddle": "C–H 1.43 Å", "log10_prefactor": 13.7}, {"step": "CH2C(O)CHC(CH2)O* → CH2C(O)CHC(CH)O* + H*", "times": "3", "rev-vdW-DF2": [0.13, 0.85, 5.8, 7.1, 8.1], "r²SCAN+rVV10": [0.07, 0.87, 5.7, 7.0, 8.0], "optB88-vdW": [0.28, 0.98, 4.5, 6.0, 7.1], "RPBE": [0.34, 1.03, 3.9, 5.5, 6.7], "bonds_at_the_saddle": "C–H 1.60 Å", "log10_prefactor": 14.6}, {"step": "CH2C(O)CHC(CH)O* → CH2C(O)CHC(C)O* + H*", "times": "3", "rev-vdW-DF2": [-0.41, 0.46, 9.4, 10.2, 10.7], "r²SCAN+rVV10": [-0.53, 0.46, 9.4, 10.1, 10.6], "optB88-vdW": [-0.31, 0.49, 9.1, 9.9, 10.4], "RPBE": [-0.37, 0.21, 12.1, 12.3, 12.5], "bonds_at_the_saddle": "C–H 1.53 Å", "log10_prefactor": 14.2}, {"step": "CH2C(O)CHC(C)O* → CH2C(CH)O* + CCO*", "times": "3", "rev-vdW-DF2": [0.07, 1.1, 3.1, 5.1, 6.5], "r²SCAN+rVV10": [0.18, 1.29, 1.1, 3.4, 5.1], "optB88-vdW": [-0.02, 1.06, 3.5, 5.4, 6.8], "RPBE": [-0.39, 0.83, 6.0, 7.5, 8.6], "bonds_at_the_saddle": "C–C 2.11 Å", "log10_prefactor": 14.8}, {"step": "CH2C(CH)O* → CH2C(C)O* + H*", "times": "3", "rev-vdW-DF2": [-0.49, 0.4, 10.2, 10.8, 11.2], "r²SCAN+rVV10": [-0.64, 0.34, 10.8, 11.3, 11.6], "optB88-vdW": [-0.34, 0.51, 9.0, 9.8, 10.3], "RPBE": [-0.38, 0.38, 10.4, 11.0, 11.4], "bonds_at_the_saddle": "C–H 1.48 Å", "log10_prefactor": 14.3}, {"step": "CH2C(C)O* → CCO* + CH2*", "times": "3", "rev-vdW-DF2": [-0.26, 0.67, 7.8, 9.0, 9.8], "r²SCAN+rVV10": [-0.2, 0.8, 6.5, 7.8, 8.8], "optB88-vdW": [-0.26, 0.69, 7.6, 8.8, 9.6], "RPBE": [-0.56, 0.44, 10.3, 11.0, 11.5], "bonds_at_the_saddle": "C–C 1.96 Å", "log10_prefactor": 14.9}, {"step": "CH2* → CH* + H*", "times": "3", "rev-vdW-DF2": [-0.92, 0.11, 12.5, 12.6, 12.7], "r²SCAN+rVV10": [-1.02, 0.1, 12.6, 12.7, 12.8], "optB88-vdW": [-0.86, 0.16, 12.0, 12.2, 12.3], "RPBE": [-0.84, 0.17, 11.9, 12.1, 12.2], "bonds_at_the_saddle": "C–H 1.45 Å", "log10_prefactor": 13.6}, {"step": "CH* → C* + H*", "times": "2", "rev-vdW-DF2": [-0.12, 0.9, 5.1, 6.6, 7.6], "r²SCAN+rVV10": [-0.23, 0.88, 5.3, 6.8, 7.8], "optB88-vdW": [-0.03, 1.01, 4.0, 5.7, 6.8], "RPBE": [-0.03, 0.97, 4.4, 6.0, 7.1], "bonds_at_the_saddle": "C–H 1.47 Å", "log10_prefactor": 14.5}, {"step": "CH* + C* → CHC*", "rev-vdW-DF2": [1.05, 1.58, -3.8, -0.8, 1.3], "r²SCAN+rVV10": [1.2, 1.72, -5.2, -2.0, 0.2], "optB88-vdW": [0.97, 1.55, -3.5, -0.6, 1.4], "RPBE": [0.96, 1.52, -3.1, -0.3, 1.7], "bonds_at_the_saddle": "C–C 1.92 Å", "log10_prefactor": 13.1}, {"step": "CHC* + C* → CHCC*", "rev-vdW-DF2": [0.85, 1.76, -5.8, -2.5, -0.2], "r²SCAN+rVV10": [0.99, 1.86, -6.8, -3.3, -0.9], "optB88-vdW": [0.73, 1.76, -5.8, -2.5, -0.2], "RPBE": [0.79, 1.75, -5.6, -2.3, -0.1], "bonds_at_the_saddle": "C–C 1.82 Å", "log10_prefactor": 13.0}, {"step": "2 H* → H2*, with no saddle by assumption", "times": "10", "note": "Many starts of H2* fell apart as they relaxed on the learned potential PET-MAD, so the simulation lets it split and rejoin with no saddle, beside any path that has one. DFT didn't test that.", "reaction_energy_eV": {"rev-vdW-DF2": 0.81, "r²SCAN+rVV10": 0.92, "optB88-vdW": 0.74, "RPBE": 0.74}}, {"step": "H2* → H2(g)", "times": "10", "rev-vdW-DF2": [0.53, 0.53, 9.0, 9.9, 10.5], "r²SCAN+rVV10": [0.68, 0.68, 7.4, 8.6, 9.4], "optB88-vdW": [0.47, 0.47, 9.6, 10.4, 10.9], "RPBE": [0.32, 0.32, 11.3, 11.8, 12.1], "log10_prefactor": 14.6}, {"step": "Ru* → Ru(s)", "reaction_energy_eV": {"rev-vdW-DF2": -0.82, "r²SCAN+rVV10": -0.86, "optB88-vdW": -0.75, "RPBE": -0.7}}]}, {"dose": "O2", "sum": "CHCC* + 6 CCO* + 69/4 O2(g) → 15 CO2(g) + 1/2 H2O(g) + 10 O*", "steps": [{"step": "CHCC* → CHC* + C*", "rev-vdW-DF2": [-0.85, 0.91, 3.7, 5.3, 6.5], "r²SCAN+rVV10": [-0.99, 0.87, 4.2, 5.7, 6.8], "optB88-vdW": [-0.73, 1.04, 2.4, 4.3, 5.6], "RPBE": [-0.79, 0.96, 3.2, 4.9, 6.1], "bonds_at_the_saddle": "C–C 1.82 Å", "log10_prefactor": 13.4}, {"step": "CCO* → CO* + C*", "times": "6", "rev-vdW-DF2": [-0.98, 0.49, 8.1, 8.9, 9.5], "r²SCAN+rVV10": [-1.14, 0.44, 8.6, 9.3, 9.8], "optB88-vdW": [-0.84, 0.61, 6.8, 7.8, 8.6], "RPBE": [-0.78, 0.59, 7.0, 8.0, 8.7], "bonds_at_the_saddle": "C–C 1.67 Å", "log10_prefactor": 13.2}, {"step": "O2(g) → O2*", "times": "69/4", "rev-vdW-DF2": [-2.42, 0.0, 5.2, 5.1, 5.1], "r²SCAN+rVV10": [-2.37, 0.0, 5.2, 5.1, 5.1], "optB88-vdW": [-2.47, 0.0, 5.2, 5.1, 5.1], "RPBE": [-1.76, 0.0, 5.2, 5.1, 5.1]}, {"step": "O2* → 2 O*, with no saddle by assumption", "times": "69/4", "note": "Many starts of O2* fell apart as they relaxed on the learned potential PET-MAD, so the simulation lets it split and rejoin with no saddle, beside any path that has one. DFT didn't test that.", "reaction_energy_eV": {"rev-vdW-DF2": -3.86, "r²SCAN+rVV10": -4.11, "optB88-vdW": -3.81, "RPBE": -3.61}}, {"step": "CHC* + O* → CHCO*", "rev-vdW-DF2": [0.94, 1.72, -5.5, -2.3, -0.1], "r²SCAN+rVV10": [0.98, 1.86, -7.0, -3.6, -1.1], "optB88-vdW": [0.91, 1.64, -4.6, -1.6, 0.6], "RPBE": [0.93, 1.72, -5.6, -2.4, -0.1], "bonds_at_the_saddle": "C–O 1.89 Å", "log10_prefactor": 12.8}, {"step": "CHCO* → CO* + CH*", "rev-vdW-DF2": [-1.21, 0.44, 8.9, 9.8, 10.3], "r²SCAN+rVV10": [-1.23, 0.53, 8.0, 9.0, 9.6], "optB88-vdW": [-1.2, 0.41, 9.2, 10.0, 10.5], "RPBE": [-1.37, 0.18, 11.7, 12.1, 12.3], "bonds_at_the_saddle": "C–C 1.73 Å", "log10_prefactor": 13.6}, {"step": "CH* + O* → HCO*", "rev-vdW-DF2": [1.33, 1.9, -7.3, -3.7, -1.2], "r²SCAN+rVV10": [1.44, 2.04, -8.8, -5.0, -2.3], "optB88-vdW": [1.26, 1.81, -6.4, -3.0, -0.6], "RPBE": [1.3, 1.89, -7.3, -3.7, -1.2], "bonds_at_the_saddle": "C–O 1.90 Å", "log10_prefactor": 12.9}, {"step": "HCO* → CO* + H*", "rev-vdW-DF2": [-0.67, 0.53, 9.0, 9.8, 10.4], "r²SCAN+rVV10": [-0.71, 0.48, 9.5, 10.3, 10.8], "optB88-vdW": [-0.6, 0.59, 8.3, 9.2, 9.9], "RPBE": [-0.81, 0.52, 9.1, 9.9, 10.5], "bonds_at_the_saddle": "C–H 1.49 Å", "log10_prefactor": 14.5}, {"step": "C* + O* → CO*", "times": "7", "rev-vdW-DF2": [0.78, 2.29, -10.9, -6.7, -3.7], "r²SCAN+rVV10": [0.95, 2.45, -12.6, -8.1, -4.9], "optB88-vdW": [0.69, 2.28, -10.8, -6.6, -3.6], "RPBE": [0.52, 2.25, -10.5, -6.4, -3.4], "bonds_at_the_saddle": "C–O 1.76 Å", "log10_prefactor": 13.4}, {"step": "CO* + O* → CO2*", "times": "15", "rev-vdW-DF2": [1.28, 1.52, -3.3, -0.5, 1.5], "r²SCAN+rVV10": [1.24, 1.58, -4.0, -1.0, 1.0], "optB88-vdW": [1.27, 1.46, -2.7, 0.1, 2.0], "RPBE": [1.4, 1.51, -3.2, -0.4, 1.6], "bonds_at_the_saddle": "C–O 1.68 Å", "log10_prefactor": 12.9}, {"step": "CO2* → CO2(g)", "times": "15", "rev-vdW-DF2": [0.86, 0.86, 7.4, 9.0, 10.1], "r²SCAN+rVV10": [1.14, 1.14, 4.4, 6.5, 8.0], "optB88-vdW": [0.79, 0.79, 8.1, 9.6, 10.6], "RPBE": [-0.15, 0.0, 13.0, 13.1, 13.1], "log10_prefactor": 16.5}, {"step": "H* + O* → OH*", "rev-vdW-DF2": [0.59, 1.33, -0.3, 2.1, 3.8], "r²SCAN+rVV10": [0.61, 1.43, -1.4, 1.2, 3.0], "optB88-vdW": [0.55, 1.32, -0.2, 2.1, 3.8], "RPBE": [0.6, 1.34, -0.4, 2.0, 3.7], "bonds_at_the_saddle": "O–H 1.35 Å", "log10_prefactor": 13.8}, {"step": "2 OH* → H2O* + O*", "times": "1/2", "rev-vdW-DF2": [0.23, 0.61, 6.4, 7.5, 8.3], "r²SCAN+rVV10": [0.36, 0.72, 5.2, 6.5, 7.4], "optB88-vdW": [0.21, 0.56, 6.9, 7.9, 8.6], "RPBE": [-0.07, 0.46, 8.0, 8.8, 9.4], "bonds_at_the_saddle": "O–H 1.05 Å, H–O 1.48 Å", "log10_prefactor": 12.8}, {"step": "H2O* → H2O(g)", "times": "1/2", "rev-vdW-DF2": [0.65, 0.65, 8.6, 9.6, 10.3], "r²SCAN+rVV10": [0.78, 0.78, 7.3, 8.5, 9.4], "optB88-vdW": [0.66, 0.66, 8.5, 9.6, 10.2], "RPBE": [0.26, 0.26, 12.8, 13.1, 13.1], "log10_prefactor": 15.4}]}, {"dose": "H2", "sum": "10 H2(g) + 10 O* → 10 H2O(g)", "steps": [{"step": "H2(g) → H2*", "times": "10", "rev-vdW-DF2": [-0.53, 0.0, 5.8, 5.7, 5.7], "r²SCAN+rVV10": [-0.68, 0.0, 5.8, 5.7, 5.7], "optB88-vdW": [-0.47, 0.0, 5.8, 5.7, 5.7], "RPBE": [-0.32, 0.0, 5.8, 5.7, 5.7]}, {"step": "H2* → 2 H*, with no saddle by assumption", "times": "10", "note": "Many starts of H2* fell apart as they relaxed on the learned potential PET-MAD, so the simulation lets it split and rejoin with no saddle, beside any path that has one. DFT didn't test that.", "reaction_energy_eV": {"rev-vdW-DF2": -0.81, "r²SCAN+rVV10": -0.92, "optB88-vdW": -0.74, "RPBE": -0.74}}, {"step": "H* + O* → OH*", "times": "20", "values": "as above"}, {"step": "2 OH* → H2O* + O*", "times": "10", "values": "as above"}, {"step": "H2O* → H2O(g)", "times": "10", "values": "as above"}]}]}, "competing_reactions": {"fastest_steps_of_each_reactant_and_ligand": {"Ru(acac)3*": [{"step": "Ru(acac)3* → Ru(CH3C(O)CHC(CH2)O)(acac)2* + H*", "values": "as above"}, {"step": "Ru(acac)3* → Ru(acac)2* + acac*", "rev-vdW-DF2": [-0.85, 0.5, 7.7, 8.7, 9.4], "r²SCAN+rVV10": [-0.81, 0.67, 5.9, 7.3, 8.2], "optB88-vdW": [-0.61, 0.43, 8.5, 9.3, 9.9], "RPBE": [-0.41, 0.28, 10.1, 10.7, 11.1], "bonds_at_the_saddle": "Ru–O 2.78 Å", "log10_prefactor": 13.1}, {"step": "Ru(acac)3* + O* → Ru(CH3C(O)CHC(CH2)O)(acac)2* + OH*", "rev-vdW-DF2": [-0.09, 0.98, 3.2, 4.9, 6.1], "r²SCAN+rVV10": [-0.14, 1.06, 2.3, 4.2, 5.5], "optB88-vdW": [-0.12, 0.91, 3.9, 5.4, 6.6], "RPBE": [-0.05, 0.9, 4.0, 5.5, 6.6], "bonds_at_the_saddle": "C–H 1.54 Å, H–O 1.13 Å", "log10_prefactor": 13.5}, {"step": "Ru(acac)3* → Ru(acac)3(g)", "rev-vdW-DF2": [5.55, 5.55, -36.2, -25.6, -18.3], "r²SCAN+rVV10": [6.45, 6.45, -45.9, -33.6, -25.0], "optB88-vdW": [5.32, 5.32, -33.7, -23.6, -16.5], "RPBE": [0.76, 0.76, 13.0, 13.1, 13.1], "log10_prefactor": 23.1}], "O2*": [{"step": "O2* → 2 O*", "note": "Its lowest proposed path had no saddle. Any further barrier is the height of a pose on that path over the lowest one.", "rev-vdW-DF2": [-3.86, 0.0, 13.0, 13.1, 13.1], "r²SCAN+rVV10": [-4.11, 0.0, 13.0, 13.1, 13.1], "optB88-vdW": [-3.81, 0.0, 13.0, 13.1, 13.1], "RPBE": [-3.61, 0.0, 13.0, 13.1, 13.1], "log10_prefactor": 13.1}, {"step": "O2* → O2(g)", "rev-vdW-DF2": [2.42, 2.42, -9.1, -4.7, -1.7], "r²SCAN+rVV10": [2.37, 2.37, -8.6, -4.3, -1.3], "optB88-vdW": [2.47, 2.47, -9.6, -5.1, -2.0], "RPBE": [1.76, 1.76, -2.1, 1.1, 3.3], "log10_prefactor": 16.6}], "H2*": [{"step": "H2* → 2 H*", "rev-vdW-DF2": [-0.81, 0.03, 13.0, 13.1, 13.1], "r²SCAN+rVV10": [-0.92, 0.02, 13.0, 13.1, 13.1], "optB88-vdW": [-0.74, 0.05, 12.9, 12.9, 12.9], "RPBE": [-0.74, 0.04, 13.0, 13.0, 13.0], "bonds_at_the_saddle": "H–H 1.07 Å", "log10_prefactor": 13.3}, {"step": "H2* → H2(g)", "values": "as above"}], "acac*": [{"step": "acac* → CH3C(O)CHC(CH2)O* + H*", "rev-vdW-DF2": [-0.56, 0.14, 12.3, 12.4, 12.5], "r²SCAN+rVV10": [-0.64, 0.14, 12.3, 12.4, 12.5], "optB88-vdW": [-0.55, 0.17, 11.9, 12.1, 12.3], "RPBE": [-0.52, 0.17, 12.0, 12.2, 12.3], "bonds_at_the_saddle": "C–H 1.50 Å", "log10_prefactor": 13.7}, {"step": "acac* + O* → CH3C(O)CHC(CH2)O* + OH*", "rev-vdW-DF2": [0.03, 1.13, 2.1, 4.0, 5.4], "r²SCAN+rVV10": [-0.03, 1.2, 1.4, 3.4, 4.9], "optB88-vdW": [0.0, 1.15, 1.9, 3.8, 5.2], "RPBE": [0.08, 1.19, 1.4, 3.5, 4.9], "bonds_at_the_saddle": "C–H 1.41 Å, H–O 1.35 Å", "log10_prefactor": 14.0}]}, "the_precursor_alone": {"about": "One dose and purge of the precursor on the clean face at 400 °C, in rev-vdW-DF2's simulation.", "gases_given_off_less_taken_up_per_nm2": {"H2(g)": 14, "CO(g)": 9.1, "Ru(acac)3(g)": -1.5, "CO2(g)": 0.1}, "left_on_each_nm2": {"CHCC*": 4.1, "C*": 0.94, "C2*": 0.34}, "one_of_its_routes": "Ru(acac)3(g) → Ru(s) + 3 CHCC* + 6 CO(g) + 9 H2(g)", "steps": [{"step": "Ru(acac)3(g) → Ru(acac)3*", "values": "as above"}, {"step": "Ru(acac)3* → Ru(CH3C(O)CHC(CH2)O)(acac)2* + H*", "values": "as above"}, {"step": "Ru(CH3C(O)CHC(CH2)O)(acac)2* → Ru(acac)2* + CH3C(O)CHC(CH2)O*", "values": "as above"}, {"step": "Ru(acac)2* → Ru(CH3C(O)CHC(CH2)O)(acac)* + H*", "values": "as above"}, {"step": "Ru(CH3C(O)CHC(CH2)O)(acac)* → Ru(acac)* + CH3C(O)CHC(CH2)O*", "values": "as above"}, {"step": "Ru(acac)* → Ru(CH3C(O)CHC(CH2)O)* + H*", "values": "as above"}, {"step": "Ru(CH3C(O)CHC(CH2)O)* → Ru* + CH3C(O)CHC(CH2)O*", "values": "as above"}, {"step": "CH3C(O)CHC(CH2)O* → CH2C(O)CHC(CH2)O* + H*", "times": "3", "values": "as above"}, {"step": "CH2C(O)CHC(CH2)O* → CH2C(O)CHC(CH)O* + H*", "times": "3", "values": "as above"}, {"step": "CH2C(O)CHC(CH)O* → CH2C(O)CHC(C)O* + H*", "times": "3", "values": "as above"}, {"step": "CH2C(O)CHC(C)O* → CH2C(CH)O* + CCO*", "times": "3", "values": "as above"}, {"step": "CH2C(CH)O* → CH2C(C)O* + H*", "times": "3", "values": "as above"}, {"step": "CH2C(C)O* → CCO* + CH2*", "times": "3", "values": "as above"}, {"step": "CCO* → CO* + C*", "times": "6", "values": "as above"}, {"step": "CO* → CO(g)", "times": "6", "rev-vdW-DF2": [2.19, 2.19, -6.9, -2.9, -0.2], "r²SCAN+rVV10": [2.37, 2.37, -8.8, -4.5, -1.5], "optB88-vdW": [2.07, 2.07, -5.6, -1.8, 0.7], "RPBE": [1.63, 1.63, -0.9, 2.0, 4.0], "log10_prefactor": 16.3}, {"step": "CH2* → CH* + H*", "times": "3", "values": "as above"}, {"step": "CH* + C* → CHC*", "times": "3", "values": "as above"}, {"step": "CHC* + C* → CHCC*", "times": "3", "values": "as above"}, {"step": "2 H* → H2*, with no saddle by assumption", "times": "9", "values": "as above"}, {"step": "H2* → H2(g)", "times": "9", "values": "as above"}, {"step": "Ru* → Ru(s)", "values": "as above"}]}, "by_thermodynamics": {"about": "Each reactant's most favourable overall reaction by itself or with the film, whatever its rate, among the calculated solids and this network's gases, by rev-vdW-DF2's free energy at 300 °C.", "Ru(acac)3": {"reaction": "Ru(acac)3(g) → Ru(s) + 27/4 C(s) + 3 CO2(g) + 21/4 CH4(g)", "electronic energy, and free energy at 200, 300 and 400 °C with each gas at 1 bar, in eV": {"rev-vdW-DF2": [-4.47, -9.47, -10.4, -11.32], "r²SCAN+rVV10": [-4.12, -9.11, -10.05, -10.97], "optB88-vdW": [-4.3, -9.3, -10.24, -11.15], "RPBE": [-5.27, -10.27, -11.2, -12.12]}, "agreement": "The functionals agree on the sign at 300 °C, where they differ by up to 1.15 eV, or 11% of its mean size."}, "O2": {"reaction": "Ru(s) + O2(g) → RuO2(s)", "electronic energy, and free energy at 200, 300 and 400 °C with each gas at 1 bar, in eV": {"rev-vdW-DF2": [-3.52, -2.56, -2.37, -2.18], "r²SCAN+rVV10": [-3.73, -2.77, -2.58, -2.4], "optB88-vdW": [-3.79, -2.83, -2.64, -2.45], "RPBE": [-2.5, -1.54, -1.35, -1.16]}, "agreement": "The functionals agree on the sign at 300 °C, where they differ by up to 1.29 eV, or 58% of its mean size."}, "H2": "none"}, "decomposition_in_the_gas": {"method": "Single points in Gaussian bases in our DFT code, on PBE0-D3(BJ) structures, for the single steps that a search with the learned potential OrbMol-v2 found likeliest. Saddles have transition-state theory's rates, and bonds that break without one a ceiling, from rejoining at every collision. The rates are for 10 Pa of the vapour in 100 Pa of N2, and are forward ones alone, so less is lost where the products rejoin. Surfaces, chains and routes of several steps aren't counted, and can be far faster. Against 5 measured rates of silanes' and aluminium alkyls' eliminations at high pressure, the rates were off by a mean factor of 18.1 in ωB97M-V, 19.8 in PBE0-D3(BJ) and 86.0 in r²SCAN-D4. As free-energy barriers, in ωB97M-V, 8 differences between them of over 0.2 eV (0.68 on average) were 29% off, and 100% had the right sign. So ωB97M-V missed our pass mark (tenfold, with differences under 50% off and 85% right in sign). No transition metal's rate was checked, nor the slowing at low pressure. These rates aren't in the simulation.", "Ru(acac)3": {"fastest_at_400_°C": "Ru(acac)3 → Ru(CH3C(O)CHCO)(acac)2 + CH3", "log10 of a ceiling on the calculated channels' forward rate per second at 200, 300 and 400 °C": {"ωB97M-V": [-11.2, -6.0, -2.2], "PBE0-D3(BJ)": [-10.8, -5.5, -1.7], "r²SCAN-D4": [-7.6, -3.1, 0.1], "ωB97M(2)": [-9.3, -4.5, -1.1]}}, "O2": {"fastest_at_400_°C": "O2 → 2 O", "log10 of a ceiling on the calculated channels' forward rate per second at 200, 300 and 400 °C": {"ωB97M-V": [-48.3, -38.7, -32.0], "PBE0-D3(BJ)": [-49.1, -39.4, -32.5], "r²SCAN-D4": [-51.4, -41.2, -34.1], "ωB97M(2)": [-47.9, -38.4, -31.7], "CCSD(T)": [-45.8, -36.6, -30.2]}}, "H2": {"fastest_at_400_°C": "H2 → 2 H", "log10 of a ceiling on the calculated channels' forward rate per second at 200, 300 and 400 °C": {"ωB97M-V": [-39.8, -31.6, -25.8], "PBE0-D3(BJ)": [-38.0, -30.1, -24.5], "r²SCAN-D4": [-39.4, -31.3, -25.6], "ωB97M(2)": [-39.8, -31.6, -25.8], "CCSD(T)": [-40.2, -31.9, -26.1]}}}}, "simulated_growth": {"about": "Simulated every 25 °C. Growth is the metal's atoms a nm² in the last cycle, and counts from 0.15. It's unlimited, as in chemical vapour deposition, if it's over 30 or if a dose of the precursor by itself still deposits over a quarter as much after 200 to 1,900 s of it, on the shared steps, which lack any traps or routes that this cycle's add. That deposit may then still be changing, by tenfold or more. What one reactant deposits otherwise is named at about that share, and etching is a net loss of the metal. Such rates assume an endless supply of gas. Self-limited growth needn't be saturated, since the cycle may clear the residues that stop a reactant by itself. A window is where growth is self-limited, the metal's share of the deposit is within 9 at.% of the film's, the precursor doesn't go on depositing with its residues, and no foreign solid is named. One is named only if it's favoured at the end of every dose (in unlimited growth, of the precursor's), among the elements and the incomplete set of compounds, nearly all binary, that were calculated. The face also has to hold over one atom a nm² of each of its foreign elements, even if only in whole ligands, so a solid may be favoured within a window too. Of several, the one that gains most for each of its atoms is named, though another may be more stable. All four functionals put every checked deposition from a halide, a carbonyl or RuO4 too far uphill, by about half of its enthalpy's mean size, so a lack of growth, or etching, may be false even where they agree.", "doubt": "As the precursor lands, a ligand already lets go of much of its hold on the metal, so its binding includes that, and its first barriers aren't those of the whole molecule. Whether a search finds such a form is partly chance, and can make similar precursors' binding differ by over 2 eV. The precursor's carbon has no sink in the model's main runs, so any that stays shuts the face, and limits the growth by assumption. A lack of deposition by the precursor alone, or a window's upper end, is therefore no sign that it's stable. In the other limit, if its carbon can also become graphite with no barrier, which may be too easy, the precursor alone first goes on depositing at 175 °C in rev-vdW-DF2. Only bare C atoms and chains become graphite, so any other fragments can jam the face, and delay that by over 100 K. RuO3 leaves as fast as its vapour pressure in the model allows at 625 to 650 °C in r²SCAN+rVV10. That rate is an upper bound, and the pressure can be several powers of ten off, so any etching, onset or end of growth there is unsure. Up to 400 °C the film is etched as RuO4 in only some functionals (350 to 400 °C in RPBE), so that may be their error. Near or below the simulated amounts of O*, DFT's layers rebuild the face or react, so their saturation is unsure, and a real face may go on reacting.", "rev-vdW-DF2": {"outcomes": {"50 to 125 °C": "no growth of Ru", "150 to 600 °C": "self-limited growth", "625 to 650 °C": "etching"}, "°C": [100, 150, 200, 250, 300, 350, 400], "Ru in a cycle": [0, 0.42, 1.1, 1.3, 1.5, 1.6, 1.7], "Ru from the precursor alone, with no sink for its carbon": [0, 0.0075, 0.0053, 0, 0, 0, 0], "Ru from the precursor alone, if its residues can form solids, and its carbon graphite, with no barrier": [0, 0.069, 2.0, 38, 460, 3300, 20000], "C left in broken ligands by its first dose": [8.0, 9.6, 17, 16, 15, 15, 14], "at_125_°C_where_the_cycles_give_no_growth": {"left_on_each_nm2": {"O*": 4.8, "H*": 3.8, "Ru(CH3C(O)CHC(CH2)O)(acac)*": 1.1, "C*": 0.23}, "most_limiting_step": "Ru(CH3C(O)CHC(CH2)O)(acac)* → Ru(acac)* + CH3C(O)CHC(CH2)O*, in the dose and purge of O2. Its barrier on the bare face is 1.49 eV. Made ten times faster both ways, it raises the growth a few cycles later from 0.06 to 0.37, the most of 30 tried that pile up no residue. Over the last 20 of 200 more cycles the mean growth is 0.37 with that haste, and 0.06 without."}}, "r²SCAN+rVV10": {"outcomes": {"50 to 150 °C": "no growth of Ru", "175 to 650 °C": "self-limited growth"}, "°C": [100, 150, 200, 250, 300, 350, 400], "Ru in a cycle": [0, 0.036, 0.74, 1.2, 1.3, 1.4, 1.5], "Ru from the precursor alone, with no sink for its carbon": [0, 0, 0, 0, 0, 0, 0], "Ru from the precursor alone, if its residues can form solids, and its carbon graphite, with no barrier": [0, 0.0056, 0.33, 5.3, 81, 720, 4800], "C left in broken ligands by its first dose": [6.1, 9.1, 11, 17, 14, 16, 15], "at_150_°C_where_the_cycles_give_no_growth": {"left_on_each_nm2": {"H*": 5.9, "O*": 4.0, "Ru(CH3C(O)CHC(CH2)O)(acac)*": 1.2, "C*": 0.16}, "most_limiting_step": "Ru(CH3C(O)CHC(CH2)O)(acac)* → Ru(acac)* + CH3C(O)CHC(CH2)O*, in the dose and purge of O2. Its barrier on the bare face is 1.60 eV. Made ten times faster both ways, it raises the growth a few cycles later from 0.036 to 0.26, the most of 32 tried that pile up no residue. Over the last 20 of 200 more cycles the mean growth is 0.26 with that haste, and 0.036 without."}}, "optB88-vdW": {"outcomes": {"50 to 125 °C": "no growth of Ru", "150 to 600 °C": "self-limited growth", "625 to 650 °C": "etching"}, "°C": [100, 150, 200, 250, 300, 350, 400], "Ru in a cycle": [0.0086, 0.58, 1.1, 1.3, 1.6, 1.7, 1.8], "Ru from the precursor alone, with no sink for its carbon": [0, 0, 0.0063, 0, 0, 0, 0], "Ru from the precursor alone, if its residues can form solids, and its carbon graphite, with no barrier": [0, 0.14, 2.0, 29, 380, 1600, 7700], "C left in broken ligands by its first dose": [8.0, 10, 17, 16, 16, 15, 15], "at_125_°C_where_the_cycles_give_no_growth": {"left_on_each_nm2": {"O*": 4.8, "H*": 1.1, "Ru(CH3C(O)CHC(CH2)O)(acac)*": 1.0, "C*": 0.42}, "most_limiting_step": "Ru(CH3C(O)CHC(CH2)O)(acac)* → Ru(acac)* + CH3C(O)CHC(CH2)O*, in the dose and purge of O2. Its barrier on the bare face is 1.46 eV. Made ten times faster both ways, it raises the growth a few cycles later from 0.12 to 0.54, the most of 31 tried that pile up no residue. Over the last 20 of 200 more cycles the mean growth is 0.54 with that haste, and 0.12 without."}}, "RPBE": {"outcomes": {"50 to 125 °C": "no growth of Ru", "150 °C": "self-limited growth", "175 to 325 °C": "no growth of Ru", "350 to 650 °C": "etching"}, "°C": [100, 150, 200, 250, 300, 350, 400], "Ru in a cycle": [0.072, 0.17, 0.13, 0.14, -0.087, -0.2, -0.49], "Ru from the precursor alone, with no sink for its carbon": [0, 0, 0, 0, 0, 0, 0], "Ru from the precursor alone, if its residues can form solids, and its carbon graphite, with no barrier": [0, 0, 0, 0, 0, 0, 0], "C left in broken ligands by its first dose": [4.8, 2.5, 1.2, 1.2, 1.2, 1.2, 1.1], "at_125_°C_where_the_cycles_give_no_growth": {"left_on_each_nm2": {"O*": 5.7, "C*": 0.64}, "most_limiting_step": "C* + O* → CO*, in the dose and purge of O2. Its barrier on the bare face is 2.25 eV. Made ten times faster both ways, it raises the growth a few cycles later from 0.14 to 0.25, the most of 26 tried that pile up no residue. Over the last 20 of 200 more cycles the mean growth is 0.25 with that haste, and 0.14 without."}}, "rev-vdW-DF2, if every adsorbate crowds every other": {"50 °C": "no growth of Ru, with solid RuO2 favoured", "75 to 300 °C": "no growth of Ru, with solid C favoured", "325 to 350 °C": "self-limited growth, with solid C favoured", "375 to 600 °C": "self-limited growth", "625 to 650 °C": "etching"}}, "one_simulated_cycle": {"about": "Cycle 3 of rev-vdW-DF2's simulation at 275 °C, on each nm². Only the largest amounts are given.", "doses": [{"dose": "Ru(acac)3", "gases_given_off_less_taken_up": {"H2(g)": 13, "CO(g)": 7.5, "Ru(acac)3(g)": -1.4, "CO2(g)": 0.013}, "left_after_its_purge": {"CHCC*": 4.1, "O*": 4.1, "C*": 0.91, "CCO*": 0.4}}, {"dose": "O2", "gases_given_off_less_taken_up": {"O2(g)": -20, "CO2(g)": 14, "H2O(g)": 2.1, "H2(g)": 0.014}, "left_after_its_purge": {"O*": 13}}, {"dose": "H2", "gases_given_off_less_taken_up": {"H2(g)": -10, "H2O(g)": 10}, "left_after_its_purge": {"O*": 3.3}}]}, "simulated_window_up_to_400_°C": {"rev-vdW-DF2": "150 to 400 °C", "r²SCAN+rVV10": "175 to 400 °C", "optB88-vdW": "150 to 400 °C", "RPBE": "150 °C", "agreement": "All have one, but no temperature is in all of them.", "rev-vdW-DF2, if every adsorbate crowds every other": "375 to 400 °C", "what the precursor's own deposition leaves of each window if its carbon can also become graphite with no barrier": {"rev-vdW-DF2": "150 °C", "r²SCAN+rVV10": "175 °C", "optB88-vdW": "150 °C", "RPBE": "150 °C"}, "caveat": "Within rev-vdW-DF2's window, a long dose of the precursor by itself favours solid C. It might go on decomposing on that solid, which the model can't show, so a real window may end far lower.", "solids_within_a_cycle": "At 275 °C rev-vdW-DF2 favours solid C after Ru(acac)3, by 0.56 eV an atom; and RuO2 after O2, by 0.70 eV an atom. The model keeps such atoms on top, for another dose to remove, so a real film may be less pure, or that solid."}}